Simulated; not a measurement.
{"formula": "RbBa2PaS5", "space_group": "Immm", "property": "band gap", "method": {"name": "HSE06, without phonons or spin–orbit coupling, but for the values that name the coupling", "program": "dft", "known_error": "In our three tests on gaps that end in an empty f level, HSE06 without spin–orbit coupling lay 0 to 1.1 eV above the measured optical gap."}, "notes": ["HSE06's band edges were sought on its k-mesh, at points where the ground state's bands lie at or near their edges, and where its own levels pointed to a narrower gap. So a place that symmetry doesn't fix is usually taken from those bands, and is only rough.", "The change that spin–orbit coupling makes to the gap is from HSE06 made self-consistent with it.", "Coordinates of k are in the reciprocal axes of the conventional cell.", "The remaining notes are on the crystal's structure and ground state.", "Few compounds of Pa have been made, so a missing competing phase is likelier than usual."], "values": {"band_gap_eV": 2.53, "gap_type": "indirect", "valence_top_at": "zone-boundary point k = (0, 0, 1)", "conduction_bottom_at": "near k = (0.4, 0, 0)", "least_direct_gap_eV": 2.64, "least_direct_gap_at": "zone-boundary point k = (0.5, 0, 0.5)", "band_gap_with_spin_orbit_eV": 2.43, "least_direct_gap_with_spin_orbit_eV": 2.51}, "structure": {"cell": {"a": 5.177, "b": 7.603, "c": 14.829}, "sites": [["Rb", "2a", 0, 0, 0], ["Ba", "4j", 0.5, 0, 0.2876], ["Pa", "2c", 0.5, 0.5, 0], ["S", "2d", 0.5, 0, 0.5], ["S", "8l", 0, 0.2329, 0.3686]], "relaxed_in": "r²SCAN+rVV10", "starting_structure": "a calculated one from the Alexandria database"}, "ground_state": {"method": "r²SCAN+rVV10", "program": "dft", "energy_above_hull_meV_per_atom": 17, "band_gap_eV": 1.79, "band_gap_with_spin_orbit_eV": 1.62, "magnetic_order": "none"}, "run_times": {"this_property": ["HSE06 single point with band energies, 2 runs (9 atoms): 45 s (16 k-points, bands at 2 k-points) and 2.0 min (45 k-points, bands at 6 k-points) on 16 vCPUs (Intel Xeon).", "HSE06+SOC single point with band energies (9 atoms, 16 k-points, bands at 2 k-points): 97 s on 16 vCPUs (AMD EPYC).", "Together these used 70 vCPU-minutes."]}}